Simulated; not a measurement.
{"formula": "LiFeCr4O8", "space_group": "F-43m", "property": "electric field gradients and quadrupole couplings", "method": {"name": "r²SCAN+U (U = 2.5 eV on Fe and 1 eV on Cr)", "program": "dft", "known_error": "In our tests on 74 crystals, none a known magnet or with a U, 83 quadrupole couplings lay typically 10% from the measured ones, but small ones can be far off, and in four salts with nearly degenerate d orbitals Fe's Mössbauer splittings were mostly 1.6 to 3 times too large."}, "notes": ["The gradients are for atoms at rest. Vzz is the tensor's principal value of largest size. A coupling is the size of eQVzz/h, for the isotope's tabulated quadrupole moment Q (Stone, IAEA, INDC(NDS)-0833, 2021). A site's number counts its element's sites in the structure's order.", "The remaining notes are on the crystal's structure and ground state.", "In our tests on oxides, the gap in r²SCAN with a U missed measured ones by 0.5 eV on average, and was about as often too wide as too narrow.", "r²SCAN+U can choose the wrong magnetic order, or give one to a crystal that really has none."], "caution": "The crystal's structure or ground state is in some doubt; see the notes after the results.", "values": {"sites": {"Li": {"Vzz_1e21_V_per_m2": 0.0}, "Fe": {"Vzz_1e21_V_per_m2": -0.34, "asymmetry": 0.0}, "Cr": {"Vzz_1e21_V_per_m2": -1.13, "asymmetry": 0.6, "isotope": "53Cr", "quadrupole_coupling_size_MHz": 4.1, "highest_NQR_line_MHz": 2.17}, "O1": {"Vzz_1e21_V_per_m2": 2.75, "asymmetry": 0.0, "Vzz_axis": "towards a neighbouring Fe", "isotope": "17O", "quadrupole_coupling_size_MHz": 1.7, "highest_NQR_line_MHz": 0.511}, "O2": {"Vzz_1e21_V_per_m2": -2.21, "asymmetry": 0.0, "Vzz_axis": "along ⟨111⟩ (towards a neighbouring Li)", "isotope": "17O", "quadrupole_coupling_size_MHz": 1.37, "highest_NQR_line_MHz": 0.411}}}, "structure": {"cell": {"a": 8.289}, "sites": [["Li", "4a", 0, 0, 0], ["Fe", "4c", 0.25, 0.25, 0.25], ["Cr", "16e", 0.6278, 0.6278, 0.6278], ["O", "16e", 0.3832, 0.3832, 0.3832], ["O", "16e", 0.8631, 0.8631, 0.8631]], "relaxed_in": "r²SCAN+U (U = 2.5 eV on Fe and 1 eV on Cr)", "starting_structure": "a calculated one, made by putting other elements into a structure from the Materials Project or the Crystallography Open Database and relaxing it with the learned potential PET-OMat"}, "ground_state": {"method": "r²SCAN+U", "program": "dft", "energy_above_hull_meV_per_atom": 0, "magnetic_order": "ferrimagnetic", "kind_of_order_is_decided_in_this_method": false}, "notes_on_the_results": {"notes": ["By Löwdin's projections, O1's p orbital along the axis of Vzz holds 1.67 electrons, and the two across it 1.72 each on average; O2's p orbital along the axis of Vzz holds 1.74 electrons, and the two across it 1.67 each on average. These counts move charge from anions to cations, so they compare only between sites with like neighbours, and to about 0.03 electron. In our tests an imbalance of under 0.2 electron followed the gradient poorly.", "The gradients are those of the magnetic state, whose order, uneven filling of the orbitals or slight distortion can give a site a gradient or an asymmetry that the structure's symmetry forbids. Where it makes a site's atoms differ, the largest is given. Vzz runs from −2.21 to −1.86 at O2 and from −1.13 to −0.12 at Cr. An NQR line leaves out the hyperfine field of that order, which would split it.", "The remaining notes are on the crystal's structure and ground state.", "The magnetic order is undecided, since the lowest states are too close to rank with confidence.", "In its magnetic order, a distortion strains the crystal by up to 0.9% and shifts atoms by up to 0.01 Å, which is averaged out in the structure that is given."]}, "run_times": {"this_property": ["r²SCAN+U single point with electric field gradients (14 atoms, 7×7×7 k-mesh, spin-polarised): 1.8 min on 4 vCPUs (Intel Xeon).", "r²SCAN+U single point (14 atoms, 7×7×7 k-mesh, spin-polarised): 2.0 min on 4 vCPUs (Intel Xeon).", "Together these used 15 vCPU-minutes."]}}